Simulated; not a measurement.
{"formula": "Sr2CdWO6", "space_group": "I4/m", "property": "refractive index and optical absorption", "method": {"name": "r²SCAN by independent particles, moved to HSE06's gap, without excitons, local fields, phonons or spin–orbit coupling", "program": "dft", "known_error": "In our tests on 54 crystals with direct gaps over 1.2 eV, it missed the refractive index measured below the gap by 3% on average, while Abbe numbers were about a quarter too high, and absorption near the edge was often only half the measured."}, "notes": ["If p, d or f levels of W form a band edge, spin–orbit coupling mixes them, which can brighten a weak or forbidden transition, though not one that parity forbids.", "The onsets share the error of HSE06's gap. In our tests on 35 oxides of early transition metals to which it gave over 4 eV, HSE06's gap was always wider than the measured one, mostly an edge of absorption, by 1.0 eV on average.", "Coordinates of k are in the reciprocal axes of the conventional cell.", "The remaining notes are on the crystal's structure and ground state.", "A real form can lie above another if it is made at high pressure or temperature. DFT can also misrank two forms, as r²SCAN puts rutile above anatase, and hcp Co above bcc.", "In a wide-gap oxide of Ti, V, Nb, Ta, Mo or W, the gap in r²SCAN is typically 0 to 15% below the measured edge of absorption, by our tests."], "caution": "Some of these results are doubtful; see the notes after them.", "values": {"refractive_index_at_long_wavelengths": 2.06, "electronic_permittivity": 4.24, "refractive_index_at_589_nm": 2.11, "refractive_index_at_589_nm_by_polarisation": {"across c": 2.11, "along c": 2.12}, "birefringence_at_long_wavelengths": 0.006, "birefringence_at_589_nm": 0.002, "abbe_number": 27, "onset_of_direct_absorption_at_1_per_μm_eV": 4.82, "onset_above_band_gap_eV": 0.18, "onset_of_direct_absorption_at_10_per_μm_eV": 4.94, "direct_absorption_at_589_nm_per_μm": 0, "efficiency_of_an_ideal_solar_cell_0.5_μm_thick_by_direct_absorption_percent": 0.0}, "structure": {"cell": {"a": 5.724, "c": 8.325}, "sites": [["Sr", "4d", 0, 0.5, 0.25], ["Cd", "2a", 0, 0, 0], ["W", "2b", 0, 0, 0.5], ["O", "4e", 0, 0, 0.2691], ["O", "8h", 0.2082, 0.3356, 0]], "relaxed_in": "r²SCAN", "starting_structure": "a calculated one from the Materials Project"}, "ground_state": {"method": "r²SCAN", "program": "dft", "energy_above_hull_meV_per_atom": 17, "magnetic_order": "none"}, "notes_on_the_results": {"notes": ["Every transition is moved up by 1.07 eV, which makes the least direct gap 4.64 eV, as in HSE06. That is also its band gap.", "The transition across r²SCAN's least direct gap, at the zone-boundary point k = (0.5, 0.5, 0), is forbidden or nearly so: its Kane energy 2|p|²/m is under 0.01 eV. The first transition at that point whose mean Kane energy is 1 eV or more lies 1.07 eV higher.", "The polarisations' onsets lie close together: their spread, from where one reaches 1 per μm to where all do, is 0.02 eV.", "Up to 12 eV, the mean ε₂, smoothed, has peaks of 7.8 at 6.3 eV, 3.8 at 9.1 eV and 4.2 at 11.0 eV.", "Spin–orbit coupling, which is left out, narrows the least direct gap by 0.07 eV, and may move the onsets by as much.", "The remaining notes are on the crystal's structure and ground state.", "The crystal lies 17 meV per atom above another structure of this formula, one from the Materials Project in space group P2_1/c."]}, "run_times": {"this_property": ["HSE06 single point with band energies (10 atoms, 4×4×4 k-mesh, bands at 3 k-points): 18 s on 16 vCPUs (AMD EPYC).", "r²SCAN single point with independent-particle optics, 2 runs (10 atoms, 5×5×5 k-mesh): 10 s (1 k-point for the optics, 33 empty bands) and 1.9 min (46 empty bands) on 4 vCPUs (AMD EPYC).", "Together these used 13 vCPU-minutes."]}}